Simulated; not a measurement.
{"formula": "BaNiCo3O8", "space_group": "R-3m", "property": "relaxed structure and formation energy", "method": {"name": "r²SCAN", "program": "dft", "known_error": "On oxides and halides in our tests, it missed measured formation enthalpies by 0.07 eV per atom and volumes by 1% on average. Its competing phases and elements may have used any of our builds. Put on one zero, their energies agreed within 0.13 meV per atom in nine of ten, but about one magnetic run in fifty ended in another state."}, "notes": ["A learned potential took the relaxation's first steps, and DFT finished it. No distortion of lower symmetry was looked for, except any that an order of spins or orbitals brings, so the crystal may be unstable against one.", "The hull is built from a list of measured and predicted phases of these elements, in the same method. Most of those were relaxed by a learned potential and then loosely by DFT, which in a few left the potential's cell as it was.", "In our tests the cohesive energies of 22 transition metals missed by 0.4 eV per atom on average, and a compound carries its elements' errors in proportion.", "The states at the Fermi level are averaged over about 0.1 eV.", "A label such as O1 counts that element's sites, in the structure's order.", "Our list of phases has no other structure of this formula, so none was compared.", "Without a U, r²SCAN can turn an insulating oxide or halide with moments into a metal.", "r²SCAN can give a metal moments that are too large, or that the real one lacks, and can choose the wrong order."], "caution": "Some of these results are doubtful; see the notes after them.", "values": {"formation_energy_eV_per_atom": -1.554, "energy_above_hull_meV_per_atom": 0, "cohesive_energy_eV_per_atom": 4.91, "band_gap_eV": 0.0, "states_at_fermi_level_per_eV_per_atom": 0.1, "unenhanced_sommerfeld_coefficient_mJ_per_K2_per_mol_of_atoms": 0.23, "density_g_per_cm3": 4.94, "volume_Å3_per_atom": 12.96, "magnetic_order": "ferromagnetic", "kind_of_order_is_decided_in_this_method": false, "net_moment_μB_per_formula_unit": 1.0, "dimensions_of_bonding": 3, "is_polar": false, "nearest_neighbours_Å": {"Co–O": 1.87, "Ni–O": 1.87, "Ba–O": 2.69}, "neighbours": {"Ba": "6 O at 2.69 Å", "Ni": "6 O at 1.87 Å [NiO₆ octahedron, angles 84 to 96°]", "Co": "6 O (2 at 1.87 and 4 at 1.89 Å) [CoO₆ octahedron, angles 83 to 97°]", "O1": "3 Co at 1.87 Å", "O2": "1 Ni at 1.87 Å, 2 Co at 1.89 Å and 1 Ba at 2.69 Å"}, "shortest_distances_of_other_pairs_Å": {"Ni–Co": 2.8, "Co–Co": 2.8, "Ba–Co": 3.5}, "lowest_mixture_of_other_formulas": [{"formula": "BaCo4O8", "space_group": "R-3m", "share_of_atoms": 0.75, "formation_energy_eV_per_atom": -1.59, "structure_is_by_analogy": true}, {"formula": "BaNi4O8", "space_group": "R-3m", "share_of_atoms": 0.25, "formation_energy_eV_per_atom": -1.374, "structure_is_from": "the Materials Project"}], "energy_above_that_mixture_meV_per_atom": -19}, "structure": {"cell": {"a": 5.599, "c": 18.618}, "sites": [["Ba", "3a", 0, 0, 0], ["Ni", "3b", 0, 0, 0.5], ["Co", "9d", 0.5, 0, 0.5], ["O", "6c", 0, 0, 0.217], ["O", "18h", 0.1678, 0.8322, 0.1149]], "relaxed_in": "r²SCAN", "before_relaxation": {"source": "a calculated one, made by putting other elements into a structure from the Materials Project or the Crystallography Open Database and relaxing it with the learned potential PET-OMat", "space_group": "R-3m", "cell": {"a": 5.75, "c": 19.274}, "sites": [["Ba", "3a", 0, 0, 0], ["Ni", "3b", 0, 0, 0.5], ["Co", "9d", 0.5, 0, 0.5], ["O", "6c", 0, 0, 0.2183], ["O", "18h", 0.1563, 0.8437, 0.1159]]}}, "notes_on_the_results": {"notes": ["Another state ties with parallel spins, which are shown by convention.", "Through its 6 O, Ba shares edges with 6 Co, and corners with 6 Ni. Through its 6 O, Ni shares edges with 6 Co, and corners with 6 Ba. Through its 6 O, Co shares edges with 2 Ba, 2 Ni and 4 Co.", "The formation energy is relative to bcc Ba, ferromagnetic fcc Ni, ferromagnetic fcc Co (lower in r²SCAN than its usual form) and O₂ molecules.", "The magnetic order is undecided, since the lowest states are too close to rank with confidence.", "Any gap is under 0.05 eV. Its Fermi level lies about 0.2 eV below a gap of about 0.3 eV, with 1 hole between them for every 13 atoms."]}, "run_times": {"relaxation_and_ground_state": ["The learned potential PET-OMat, first guess at the structure, which DFT may not use (13 atoms): 9 s on 4 vCPUs (AMD EPYC).", "r²SCAN single point (13 atoms, 4×4×4 k-mesh, spin-polarised): 2.6 min on 4 vCPUs (Intel Xeon).", "r²SCAN relaxation, 5 runs (spin-polarised): from 8 s (13 atoms, 100 k-points, 7 steps) to 4.1 min (26 atoms, 120 k-points, 10 steps) on 16 vCPUs, summing to 6.5 min.", "r²SCAN single point, 11 runs: from 9 s (13 atoms, 128 k-points, light settings) to 35 s (26 atoms, 50 k-points, spin-polarised, light settings) on 4 vCPUs (Intel Xeon), summing to 4.6 min.", "r²SCAN single point, 9 runs (spin-polarised): from 8 s (26 atoms, 64 k-points, light settings) to 32 s (13 atoms, 784 k-points) on 16 vCPUs, summing to 2.4 min.", "r²SCAN single point with band energies, 3 runs (13 atoms, 784 k-points, spin-polarised): from 9 s (bands at 6 k-points) to 22 s (bands at 167 k-points) on 16 vCPUs (AMD EPYC), summing to 43 s.", "Together these used 3.1 vCPU-hours."]}}